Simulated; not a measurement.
{"formula": "Nb3Mn8Fe", "space_group": "P3m1", "property": "Bader charges", "method": {"name": "r²SCAN, with Bader's analysis of the density", "program": "our DFT code", "known_error": "In our tests on over 100 crystals, our DFT code's and VASP's mean charges of an element differed by 0.01 e in the median, and by about 0.3 e at most, in perchlorates, where our DFT code's match a calculation with all the electrons."}, "notes": ["Sites are numbered by element in the order of the structure's list, and are given only where an element's atoms differ by 0.05 e or more.", "A Bader charge is not an oxidation state: in a salt it's usually smaller, and in an alloy it also counts how the atoms share the space.", "Our own script averages the atoms' charges, and gives any maximum of the density on a bond between two like atoms of a non-metal or metalloid to those atoms.", "Electrons between the atoms, as in an electride, count as an atom's unless the density has a maximum there.", "The remaining notes are on the crystal's structure and ground state.", "r²SCAN puts the magnetic metals Cr, Fe and Co too low in energy beside many of their compounds, so one that has been made can seem unstable, most of all where that element is among its competing phases.", "r²SCAN can give a metal moments that are too large, or that the real one lacks, and can choose the wrong order."], "caution": "The crystal's structure or ground state is in some doubt; see the notes after the results.", "values": {"mean_charges_e": {"Nb": 0.72, "Mn": -0.27, "Fe": 0.0}, "charges_of_unlike_sites_e": {"Mn1": -0.39, "Mn2": -0.25, "Mn3": -0.25, "Mn4": -0.26}, "mean_basin_volumes_Å3": {"Nb": 15.8, "Mn": 13.4, "Fe": 14.2}}, "structure": {"cell": {"a": 4.945, "c": 7.959}, "sites": [["Nb", "1a", 0, 0, 0], ["Nb", "1a", 0, 0, 0.3751], ["Nb", "1b", "1/3", "2/3", 0.5177], ["Mn", "1c", "2/3", "1/3", 0.4291], ["Mn", "1c", "2/3", "1/3", 0.9355], ["Mn", "3d", 0.4937, 0.5063, 0.183], ["Mn", "3d", 0.8372, 0.1628, 0.6892], ["Fe", "1b", "1/3", "2/3", 0.8727]], "relaxed_in": "r²SCAN", "starting_structure": "a calculated one from the Alexandria database"}, "ground_state": {"method": "r²SCAN", "program": "our DFT code", "energy_above_hull_meV_per_atom": 78, "magnetic_order": "antiferromagnetic"}, "notes_on_the_results": {"notes": ["The remaining notes are on the crystal's structure and ground state.", "In its magnetic order, a distortion strains the crystal by up to 1.2% and shifts atoms by up to 0.09 Å, which is averaged out in the structure that is given."]}, "run_times": {"this_property": ["Our DFT code, r²SCAN single point with Bader charges (24 atoms, 288 k-points, spin-polarised): 3.0 min on 16 vCPUs (AMD EPYC)."]}}